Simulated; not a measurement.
{"formula": "ZnGa2S4", "space_group": "I-4", "property": "point defect", "of": {"defect": "Al on Zn's site"}, "method": {"name": "HSE06 supercell at one k-point, with the atoms held where r²SCAN left them after a search in PBEsol, and corrected for its size", "program": "VASP 6.6.1, with our DFT code for the band gap and the permittivities, and pydefect 0.10.1 for the correction", "known_error": "Twenty donors' levels were 0.13 eV from measured ones on average, but the eight deeper than 0.1 eV were 0.3 off and the worst 1.2."}, "notes": ["Charges from +1 to −1 were calculated, in a supercell of 56 atoms whose images lie 10.6 Å apart. There, at one mean-value k-point, away from Γ, VASP relaxed eleven defect structures with PBEsol, and then, with r²SCAN, the best at each charge that the defect held. A relaxation stops, often at its first step in the second functional, once it is predicted to gain under 4 meV more in the first or 8 meV in the second, and that gain is counted. One that runs out of steps may have up to 50 meV left. The size correction (after Kumagai and Oba) uses a static permittivity of 8.4 to 8.9 by axis.", "Only the nearest neighbours are listed, so longer bonds may be left out.", "The remaining notes are on the crystal's structure and ground state.", "The gap in r²SCAN is typically 20 to 30% too narrow, by our tests."], "caution": "Some of these results are doubtful; see the notes after them.", "structure": {"cell": {"a": 5.311, "c": 10.399}, "sites": [["Zn", "2a", 0, 0, 0], ["Ga", "2b", 0, 0, 0.5], ["Ga", "2c", 0, 0.5, 0.25], ["S", "8g", 0.241, 0.2503, 0.6301]], "relaxed_in": "r²SCAN", "starting_structure": "a calculated one from the Materials Project"}, "values": {"host_band_gap_eV": 3.54, "stable_charges": [1, -1], "further_charges_may_be_stable": true, "transition_levels": [{"charges": "+1/-1", "above_valence_band_eV": 3.46, "below_conduction_band_eV": 0.08}]}, "ground_state": {"method": "r²SCAN", "program": "our DFT code", "energy_above_hull_meV_per_atom": 0, "magnetic_order": "none"}, "notes_on_the_results": {"notes": ["VASP then ran HSE06 on three of the defect's structures and on the perfect cell, with the atoms held. Those are the states that were stable in r²SCAN or might become so, and the hybrid hasn't tested any other charge. The valence-band top is the perfect cell's highest level, moved by r²SCAN's step from its k-point to the true top, and the gap of 3.5 eV is HSE06's by our DFT code.", "As the Fermi level rises through the gap, the defect's charge goes from +1 to −1. (+1/−1) lies 3.46 eV above the valence-band top and 0.08 eV below the conduction-band bottom. It takes more than one electron at once, but there the charge 0 lies 0.04 eV higher by a hydrogen-like estimate, so near that a negative U isn't shown.", "Counting from the valence-band top, the study from r²SCAN's energies, in the same gap, has (+1/0) at 3.28 eV; (0/−1) unsettled at 3.50 eV. That study's energy at a charge of 0 isn't plain r²SCAN's, whose self-interaction tends to spread a carrier. The trapped electron's energy is taken from its orbital, as calculated in the same structure without that carrier. Not all of that study's levels are settled.", "At a charge of +1, it has 4 S at 2.27 Å, where Zn had 4 S at 2.34 Å. At a charge of −1, it has 4 S at 2.28 to 2.54 Å and 1 Ga at 2.58 Å, where Zn had 4 S at 2.34 Å, and lies 0.5 Å off the site, and one Ga atom has moved 0.8 Å towards the defect's site.", "A charge of 0 came out stable in r²SCAN, and here its energy is only an estimate, so the level that skips it may be false.", "The level (+1/−1) lies so near the conduction-band bottom that the charge −1 may not be stable. HSE06 often makes so wide a gap too narrow, by a few tenths of an eV or, in the widest, by over 2 eV, so levels may lie further from one edge or both than is given, and one just inside the true gap may be missed."]}, "run_times": {"this_property": ["Our DFT code, r²SCAN single point (7 atoms, 75 k-points): 6 s on 4 vCPUs (AMD EPYC).", "Our DFT code, HSE06 single point with band energies (7 atoms, 75 k-points, bands at 3 k-points): 35 s on 16 vCPUs (AMD EPYC).", "Our DFT code, r²SCAN single point with band energies (7 atoms, 128 k-points, bands at 4 k-points): 7 s on 4 vCPUs (AMD EPYC).", "Our DFT code, r²SCAN DFPT Γ-point phonons, permittivity and Born charges with their ground state (7 atoms, 5×5×5 k-mesh, further k-points of its own for the field's response): 15 s on 16 vCPUs (AMD EPYC).", "pydefect, finite-size charge corrections, 18 runs: 2 to 4 s each on 4 vCPUs, summing to 53 s.", "Its runs, timed or not, include those on the perfect crystal, and the semilocal search for the defect's structures."]}}